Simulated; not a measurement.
{"formula": "CsSnCl3", "space_group": "Pm-3m", "property": "relaxed structure and ground state", "method": {"name": "PBE", "program": "dft", "in_general": "The crystal is relaxed with density functional theory in a plane-wave PAW code, using PBE, a GGA functional, with spin. DFT starts from a learned potential's guess (PET-MAD or PET-OMat) where that lies near the starting structure, and from the starting structure too where the guess goes far. A few collinear magnetic orders are tried wherever a moment survives, and the relaxation keeps the starting symmetry unless such an order lowers it. All this is at 0 K, for perfectly ordered crystals, without zero-point energy, spin–orbit coupling, a Hubbard U or long-range dispersion forces."}, "structure": {"cell": {"a": 5.631}, "sites": [["Cs", "1a", 0, 0, 0], ["Sn", "1b", 0.5, 0.5, 0.5], ["Cl", "3c", 0, 0.5, 0.5]], "relaxed_in": "PBE", "starting_structure": "a calculated one from the Materials Project", "before_relaxation": {"space_group": "Pm-3m", "cell": {"a": 5.565}, "sites": [["Cs", "1a", 0, 0, 0], ["Sn", "1b", 0.5, 0.5, 0.5], ["Cl", "3c", 0, 0.5, 0.5]]}}, "values": {"volume_Å3_per_atom": 35.7, "density_g_per_cm3": 3.33, "formation_energy_eV_per_atom": -1.493, "band_gap_eV": 1.01, "least_direct_gap_eV": 1.01, "magnetic_order": "none"}, "notes_on_the_results": {"notes": ["Relaxed CsSnCl₃: space group Pm-3m, 5 atoms in the primitive cell, 35.70 Å³ per atom, 3.33 g/cm³", "Neighbours: Cs has 12 Cl at 3.98 Å [CsCl₁₂ cuboctahedron]. Sn has 6 Cl at 2.82 Å [SnCl₆ octahedron]. Cl has 2 Sn at 2.82 Å (180° apart) and 4 Cs at 3.98 Å.", "Formation energy: −1.493 eV per atom, from bcc Cs (space group Im-3m), grey Sn (space group Fd-3m) and Cl₂ molecules.", "Magnetism: no moments survive from a start with parallel spins.", "Band gap (PBE): 1.01 eV, direct, at R."]}, "run_times": {"this_calculation": ["PBE single point (5 atoms, 54 k-points, spin-polarised): 5 s on 4 vCPUs (Intel Xeon).", "PBE relaxation, 2 runs (5 atoms): 7 s (108 k-points, 5 steps) and 11 s (256 k-points, 4 steps) on 4 vCPUs (Intel Xeon).", "PBE single point with band energies, 2 runs (5 atoms, 54 k-points): 7 s (bands at 11 k-points) and 10 s (bands at 36 k-points) on 4 vCPUs (Intel Xeon).", "Together these used 2.7 vCPU-minutes."]}}